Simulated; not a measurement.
{"material": "amorphous HfAl₂O₅", "defect": "S in place of Al", "method": "These results are calculated by density functional theory, in the hybrid HSE06 unless a key names another functional. The film is modelled by 6 periodic cells, with no surface, which were chosen from 8 for a low energy and a wide gap. First the learned potential PET-MAD-S 1.6 quenched them from the melt at about 70 K/ps, with springs to keep hot anions from pairing. r²SCAN then aged each by keeping whichever of over 100 local disturbances lowered it, and r²SCAN+rVV10 relaxed it to zero stress. Plain r²SCAN then relaxed its atoms once more. Each site is a random Al atom of a cell. The film only relaxes about the defect, and isn't melted or annealed with it, so an impurity that was there during growth may be bonded otherwise. Our plane-wave PAW DFT code relaxed each charge at fixed volume and spin, first in r²SCAN (500 eV) from distorted starts and from the neighbouring charges' structures, and then in HSE06 (450 eV) from the best of those, at the k-point (¼, ¼, ¼), with Γ too for the band edges. Spin–orbit coupling and zero-point motion are left out. Charged cells have Kumagai and Oba's correction, and vertical levels that of Gake et al., both in our own code, with the film's dielectric constants from perturbation theory in r²SCAN, at Γ in one to three of its cells.", "known_error": "In our tests, mostly on vacancies, H and main-group guests in oxides and nitrides, a site's thermodynamic level in HSE06 moved by 0.05 eV in VASP at the same structures (root mean square), by 0.2 in a cell four times as large, and by 0.2 with 60% more starts, which moved a mean of six sites by 0.1. Most hardly moved, and a few by 1 eV or more. Those starts moved HSE06's vertical levels by 0.4 eV, and formation energies in both HSE06 and r²SCAN by 0.2, apart from two sites in Si₃N₄. Where we compared them, HSE06's gaps of such cells lay from about 1.5 eV under measured ones (SiO₂ and AlN) to about 1 over (Nb₂O₅), so whether a level near an edge is in a real film's gap isn't settled.", "check_against_measurements": "In HSE06, eleven vertical levels in amorphous oxides were 0.9 eV from measured absorption, photoemission and detrapping energies (root mean square), which misses our bar of 0.6, though an absorption also has the attraction that these leave out. The error in a change was 1.2 eV, against 2.1 for predicting none. HSE06's thermodynamic levels in two silicate glasses failed against redox potentials in melts: under 80% of pairs were in order, and changes were worse than predicting none. A melt compensates each charge and these cells don't, and the errors follow the defect's charge, by about 1 eV for each unit.", "definitions": "A level is the Fermi level at which two relaxed charges are equal in energy, whatever barrier lies between them. A vertical level keeps the atoms of its first charge, and has no attraction between electron and hole. Each method's edges are its own highest filled and lowest empty levels of the same cell with nothing added. They can be tail states, and they and the film's own traps can lie on the miscoordinated atoms that a fast quench leaves. U is the level at which a charge gains an electron less that at which it loses one. It is given only at sites where every carrier is on or beside the defect, and the spin on the S changes in both steps with no bond between anions made or broken, so its mean needn't be the difference of the mean levels. A carrier counts as spread if under about half of it lies in a sphere of 15 atoms' volume. So small a cell can't hold a shallow, hydrogen-like state. A state with no unpaired electron is spin-restricted. Each method has its own state of each charge, which is the lowest that it found, except that one with a spread carrier has to be 0.7 eV lower to count, and one with a carrier trapped elsewhere 0.5 eV. Charges that weren't tried can be lower, as the film itself can trap further carriers. A bond is any contact within 0.45 Å of the covalent radii's sum that no third atom bridges at over 80°. Formation energies have the Fermi level at the method's own valence edge, and exchange atoms with orthorhombic S₈ and fcc Al. They leave out what the glass itself gained, where undoing the defect shows a gain. If the S held all the change, its formal valence would be the charge plus 3.", "charges_tried": ["+3", "+2", "+1", "0"], "sites": 6, "levels": [{"charges": "+3/+2", "above_valence_edge_in_hse06_ev": {"mean": 3.71, "standard_deviation": 0.63, "sites": 6}, "below_conduction_edge_in_hse06_ev": {"mean": 2.02, "standard_deviation": 0.65, "sites": 6}, "above_valence_edge_by_site_in_hse06_ev": [3.67, 3.22, 4.68, 2.89, 3.81, 4.01], "above_valence_edge_in_r2scan_ev": {"mean": 2.61, "standard_deviation": 0.62, "sites": 6}, "notes_on_hse06": ["At 1 of the 6 sites the spin changes on the atoms beside the S, and hardly on the S itself."]}, {"charges": "+2/+1", "above_valence_edge_in_hse06_ev": {"mean": 0.85, "standard_deviation": 0.44, "sites": 6}, "below_conduction_edge_in_hse06_ev": {"mean": 4.88, "standard_deviation": 0.35, "sites": 6}, "above_valence_edge_by_site_in_hse06_ev": [1.38, 0.8, 0.45, 0.73, 1.38, 0.38], "above_valence_edge_in_r2scan_ev": {"mean": 0.13, "standard_deviation": 0.42, "sites": 6}, "notes_on_hse06": ["At 1 of the 6 sites the spin changes on the atoms beside the S, and hardly on the S itself."]}, {"charges": "+1/0", "above_valence_edge_in_hse06_ev": {"mean": 3.77, "standard_deviation": 0.38, "sites": 6}, "below_conduction_edge_in_hse06_ev": {"mean": 1.96, "standard_deviation": 0.32, "sites": 6}, "above_valence_edge_by_site_in_hse06_ev": [4.39, 3.48, 3.76, 3.9, 3.8, 3.28], "above_valence_edge_in_r2scan_ev": {"mean": 2.75, "standard_deviation": 0.31, "sites": 6}}, {"charges": "+3/+1", "above_valence_edge_in_hse06_ev": {"mean": 2.28, "standard_deviation": 0.33, "sites": 6}, "below_conduction_edge_in_hse06_ev": {"mean": 3.45, "standard_deviation": 0.3, "sites": 6}, "above_valence_edge_by_site_in_hse06_ev": [2.52, 2.01, 2.57, 1.81, 2.59, 2.2], "above_valence_edge_in_r2scan_ev": {"mean": 1.37, "standard_deviation": 0.32, "sites": 6}}], "vertical_levels": [{"from_charge": "+2", "to_charge": "+3", "above_valence_edge_in_hse06_ev": {"mean": -0.41, "standard_deviation": 0.13, "sites": 4}, "below_conduction_edge_in_hse06_ev": {"mean": 6.24, "standard_deviation": 0.04, "sites": 4}, "above_valence_edge_by_site_in_hse06_ev": [-0.24, -0.4, -0.48, null, -0.52, null], "notes_on_hse06": ["At 4 of the 6 sites it lies within the valence band.", "At 2 of the 6 sites there is no value, as a carrier lay away from the defect, the orbital nearest the gap wasn't the defect's, the changed state wasn't found on it, or a calculation failed. The mean leaves such sites out."]}, {"from_charge": "+2", "to_charge": "+1", "above_valence_edge_in_hse06_ev": {"mean": 3.1, "standard_deviation": 0.47, "sites": 6}, "below_conduction_edge_in_hse06_ev": {"mean": 2.63, "standard_deviation": 0.33, "sites": 6}, "above_valence_edge_by_site_in_hse06_ev": [3.47, 3.22, 3.52, 2.47, 3.36, 2.56]}, {"from_charge": "+1", "to_charge": "+2", "above_valence_edge_in_hse06_ev": {"mean": -0.1, "standard_deviation": 0.19, "sites": 2}, "below_conduction_edge_in_hse06_ev": {"mean": 5.96, "standard_deviation": 0.36, "sites": 2}, "above_valence_edge_by_site_in_hse06_ev": [-0.24, null, null, null, 0.03, null], "notes_on_hse06": ["At 1 of the 6 sites it lies within the valence band.", "At 4 of the 6 sites there is no value, as a carrier lay away from the defect, the orbital nearest the gap wasn't the defect's, the changed state wasn't found on it, or a calculation failed. The mean leaves such sites out."]}, {"from_charge": "0", "to_charge": "+1", "above_valence_edge_in_hse06_ev": {"mean": 0.64, "standard_deviation": 0.25, "sites": 6}, "below_conduction_edge_in_hse06_ev": {"mean": 5.09, "standard_deviation": 0.38, "sites": 6}, "above_valence_edge_by_site_in_hse06_ev": [0.69, 0.38, 0.5, 1.1, 0.54, 0.61]}], "u_by_charge_in_hse06_ev": {"+2": {"mean": -3.0, "standard_deviation": 0.88, "sites": 5}, "+1": {"mean": 2.86, "standard_deviation": 0.33, "sites": 5}}, "states_in_hse06": [{"charge": "+3", "sites_where_it_is_the_lowest_of_the_charges_tried_somewhere_in_the_gap": 6, "sites_by_unpaired_electrons": {"0": 6}, "bonds_of_the_added_S": {"O": {"mean_number": 4.0, "mean_length_angstrom": 1.47}}, "formation_energy_in_r2scan_ev": {"mean": 2.87, "standard_deviation": 0.59, "sites": 6}}, {"charge": "+2", "sites_by_where_its_carriers_lie": {"on or beside the defect": 6}, "sites_where_it_is_the_lowest_of_the_charges_tried_somewhere_in_the_gap": 0, "sites_by_unpaired_electrons": {"1": 6}, "sites_by_element_with_most_spin": {"O": 4, "S": 2}, "spin_on_the_added_S_where_the_state_has_unpaired_electrons": {"mean": 0.27, "standard_deviation": 0.13, "sites": 6}, "bonds_of_the_added_S": {"O": {"mean_number": 3.5, "mean_length_angstrom": 1.6}}, "formation_energy_in_r2scan_ev": {"mean": 5.48, "standard_deviation": 0.61, "sites": 6}}, {"charge": "+1", "sites_by_where_its_carriers_lie": {"on or beside the defect": 6}, "sites_where_it_is_the_lowest_of_the_charges_tried_somewhere_in_the_gap": 6, "sites_by_unpaired_electrons": {"0": 6}, "bonds_of_the_added_S": {"O": {"mean_number": 3.0, "mean_length_angstrom": 1.55}}, "formation_energy_in_r2scan_ev": {"mean": 5.62, "standard_deviation": 0.46, "sites": 6}}, {"charge": "0", "sites_by_where_its_carriers_lie": {"on or beside the defect": 6}, "sites_where_it_is_the_lowest_of_the_charges_tried_somewhere_in_the_gap": 6, "sites_by_unpaired_electrons": {"1": 6}, "sites_by_element_with_most_spin": {"S": 6}, "spin_on_the_added_S_where_the_state_has_unpaired_electrons": {"mean": 0.59, "standard_deviation": 0.02, "sites": 6}, "bonds_of_the_added_S": {"O": {"mean_number": 2.0, "mean_length_angstrom": 1.55}}, "formation_energy_in_r2scan_ev": {"mean": 8.37, "standard_deviation": 0.48, "sites": 6}}], "film": {"cells": 6, "atoms_in_a_cell": {"Al": 28, "Hf": 14, "O": 70}, "atoms_of_all_its_cells_by_number_of_bonds_in_r2scan": {"Al": {"4": 67, "5": 84, "6": 17}, "Hf": {"5": 4, "6": 35, "7": 39, "8": 6}, "O": {"2": 12, "3": 315, "4": 93}}, "density_in_r2scan_rvv10_g_per_cm3": 5.79, "static_dielectric_constant_in_r2scan": 13.41, "electronic_dielectric_constant_in_r2scan": 3.41, "gap_in_hse06_ev": 5.73, "gap_in_r2scan_ev": 4.59, "cells_found_to_trap_one_hole_stably_with_nothing_added_in_hse06": "6 of 6", "level_of_that_hole_above_valence_edge_in_hse06_ev": {"mean": 0.83, "standard_deviation": 0.22, "sites": 6}, "cells_found_to_trap_one_electron_stably_with_nothing_added_in_hse06": "6 of 6", "level_of_that_electron_above_valence_edge_in_hse06_ev": {"mean": 5.22, "standard_deviation": 0.3, "sites": 6}}, "run_times": ["a batch of r²SCAN relaxations in our DFT code, 136 runs (112 atoms): 14 to 1,281 s each on 16 vCPUs (AMD EPYC, Intel Xeon).", "a batch of r²SCAN single points in our DFT code, 6 runs (112 atoms): 10 to 14 s each on 16 vCPUs (AMD EPYC).", "a batch of HSE06 relaxations in our DFT code, 38 runs (112 atoms): 90 to 689 s each on 16 vCPUs (AMD EPYC, Intel Xeon).", "a batch of HSE06 single points in our DFT code, 12 runs (112 atoms): 27 to 582 s each on 16 vCPUs (AMD EPYC)."]}